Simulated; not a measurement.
{"formula": "Li6CoO4", "space_group": "P4_2/nmc", "property": "infrared spectrum", "method": {"name": "r²SCAN+U (U = 2.3 eV on Co), from the harmonic vibrations at Γ and the Born charges, with those charges from Berry phases, and with the electronic permittivity in HSE06", "program": "dft", "known_error": "In our tests of r²SCAN on 200 measured infrared and Raman lines of 41 crystals, half of the frequencies were within 1.6% and nine in ten within 7%, soft ones worst, but no intensity was compared with a measurement; none of those tests was on a magnet."}, "notes": ["In our tests HSE06's electronic permittivity was 5% below the measured one in MnO, and 7 to 25% below PBEsol+U's in four oxides.", "By symmetry, the optical modes are 4A1g + 6B1g + 2B2g + 9Eg, seen in Raman spectra alone; 5A2u + 8Eu, seen in infrared spectra alone; and 2A1u + 3A2g + 3B1u + 4B2u, seen in neither.", "Only a few kinds of bond are examined in naming a mode's motion, so it may also stretch others.", "The magnetic order has less symmetry than the atoms, and the modes are averaged over its domains, so any splitting that it causes is left out.", "The lines are at their harmonic, transverse frequencies. Stability away from Γ wasn't calculated. Intensities are areas, averaged over directions and for a mole of the formula as it's written. A relative one has the largest as 100, and is null where symmetry forbids the line. Brackets give the direction of the field that is absorbed. Only the main shares of the kinetic energy are given.", "The remaining notes are on the crystal's structure and ground state.", "In our tests on oxides, the gap in r²SCAN with a U missed measured ones by 0.5 eV on average, and was about as often too wide as too narrow.", "r²SCAN+U can choose the wrong magnetic order, or give one to a crystal that really has none."], "caution": "Some of these results are doubtful; see the notes after them.", "values": {"infrared_active_lines": 13, "strongest_line_cm-1": 463, "its_intensity_km_per_mol": 1427, "total_intensity_km_per_mol": 5250, "highest_polar_longitudinal_frequency_cm-1": 747, "lines": [{"frequency_cm-1": 153, "symmetry": "B1g", "relative_intensity": null, "raman_active": true, "kinetic_energy": "Co 93%"}, {"frequency_cm-1": 175, "symmetry": "Eg", "relative_intensity": null, "raman_active": true, "kinetic_energy": "Co 79%, O 16%"}, {"frequency_cm-1": 212, "symmetry": "A2u (∥ c)", "relative_intensity": 2, "raman_active": false, "kinetic_energy": "Co 59%, O 26%"}, {"frequency_cm-1": 213, "symmetry": "B1u", "relative_intensity": null, "raman_active": false, "kinetic_energy": "O 54%, Li 46%"}, {"frequency_cm-1": 216, "symmetry": "Eu (⊥ c)", "relative_intensity": 27, "raman_active": false, "kinetic_energy": "Li 43%, O 37%, Co 20%"}, {"frequency_cm-1": 221, "symmetry": "A1u", "relative_intensity": null, "raman_active": false, "kinetic_energy": "O 76%, Li 24%"}, {"frequency_cm-1": 247, "symmetry": "Eu (⊥ c)", "relative_intensity": 0, "raman_active": false, "kinetic_energy": "Li 72%, Co 25%"}, {"frequency_cm-1": 258, "symmetry": "A1g", "relative_intensity": null, "raman_active": true, "kinetic_energy": "O 55%, Li 45%"}, {"frequency_cm-1": 268, "symmetry": "Eg", "relative_intensity": null, "raman_active": true, "kinetic_energy": "Li 65%, O 34%"}, {"frequency_cm-1": 279, "symmetry": "B2g", "relative_intensity": null, "raman_active": true, "kinetic_energy": "Li 84%, O 16%", "motion": "stretches Li–O"}, {"frequency_cm-1": 289, "symmetry": "A2g", "relative_intensity": null, "raman_active": false, "kinetic_energy": "O 76%, Li 24%", "motion": "stretches Li–O"}, {"frequency_cm-1": 293, "symmetry": "B1u", "relative_intensity": null, "raman_active": false, "kinetic_energy": "Li 62%, O 38%"}, {"frequency_cm-1": 302, "symmetry": "A2u (∥ c)", "relative_intensity": 12, "raman_active": false, "kinetic_energy": "Li 94%", "motion": "stretches Li–O"}, {"frequency_cm-1": 309, "symmetry": "Eu (⊥ c)", "relative_intensity": 8, "raman_active": false, "kinetic_energy": "O 83%"}, {"frequency_cm-1": 315, "symmetry": "Eg", "relative_intensity": null, "raman_active": true, "kinetic_energy": "O 60%, Li 39%"}, {"frequency_cm-1": 346, "symmetry": "Eg", "relative_intensity": null, "raman_active": true, "kinetic_energy": "Li 81%"}, {"frequency_cm-1": 368, "symmetry": "B1g", "relative_intensity": null, "raman_active": true, "kinetic_energy": "O 91%"}, {"frequency_cm-1": 375, "symmetry": "A1u", "relative_intensity": null, "raman_active": false, "kinetic_energy": "Li 76%, O 24%", "motion": "stretches Li–O"}, {"frequency_cm-1": 395, "symmetry": "Eg", "relative_intensity": null, "raman_active": true, "kinetic_energy": "O 77%, Li 23%"}, {"frequency_cm-1": 397, "symmetry": "A1g", "relative_intensity": null, "raman_active": true, "kinetic_energy": "Li 99%", "motion": "stretches Li–O"}, {"frequency_cm-1": 398, "symmetry": "A2u (∥ c)", "relative_intensity": 11, "raman_active": false, "kinetic_energy": "Li 60%, O 38%"}, {"frequency_cm-1": 400, "symmetry": "B2u", "relative_intensity": null, "raman_active": false, "kinetic_energy": "O 74%, Li 26%"}, {"frequency_cm-1": 402, "symmetry": "Eu (⊥ c)", "relative_intensity": 19, "raman_active": false, "kinetic_energy": "Li 78%, O 15%", "motion": "stretches Li–O"}, {"frequency_cm-1": 406, "symmetry": "A2g", "relative_intensity": null, "raman_active": false, "kinetic_energy": "Li 76%, O 24%"}, {"frequency_cm-1": 430, "symmetry": "A1g", "relative_intensity": null, "raman_active": true, "kinetic_energy": "Li 51%, O 49%", "motion": "stretches Li–O"}, {"frequency_cm-1": 439, "symmetry": "B1g", "relative_intensity": null, "raman_active": true, "kinetic_energy": "Li 89%"}, {"frequency_cm-1": 447, "symmetry": "B2g", "relative_intensity": null, "raman_active": true, "kinetic_energy": "O 84%, Li 16%"}, {"frequency_cm-1": 457, "symmetry": "Eu (⊥ c)", "relative_intensity": 38, "raman_active": false, "kinetic_energy": "Li 53%, O 46%", "motion": "stretches Li–O"}, {"frequency_cm-1": 463, "symmetry": "Eu (⊥ c)", "relative_intensity": 100, "raman_active": false, "kinetic_energy": "Li 68%, O 32%"}, {"frequency_cm-1": 470, "symmetry": "B2u", "relative_intensity": null, "raman_active": false, "kinetic_energy": "O 52%, Li 48%"}, {"frequency_cm-1": 482, "symmetry": "Eg", "relative_intensity": null, "raman_active": true, "kinetic_energy": "O 64%, Li 28%", "motion": "stretches Co–O"}, {"frequency_cm-1": 490, "symmetry": "B1g", "relative_intensity": null, "raman_active": true, "kinetic_energy": "O 84%", "motion": "stretches Co–O and Li–O"}, {"frequency_cm-1": 498, "symmetry": "B1u", "relative_intensity": null, "raman_active": false, "kinetic_energy": "Li 91%", "motion": "stretches Li–O"}, {"frequency_cm-1": 506, "symmetry": "A2u (∥ c)", "relative_intensity": 89, "raman_active": false, "kinetic_energy": "Li 51%, O 47%", "motion": "stretches Li–O"}, {"frequency_cm-1": 528, "symmetry": "Eu (⊥ c)", "relative_intensity": 50, "raman_active": false, "kinetic_energy": "Li 49%, O 44%"}, {"frequency_cm-1": 529, "symmetry": "Eg", "relative_intensity": null, "raman_active": true, "kinetic_energy": "Li 77%, O 18%", "motion": "stretches Li–O"}, {"frequency_cm-1": 572, "symmetry": "A2g", "relative_intensity": null, "raman_active": false, "kinetic_energy": "Li 100%", "motion": "stretches Li–O"}, {"frequency_cm-1": 582, "symmetry": "Eg", "relative_intensity": null, "raman_active": true, "kinetic_energy": "Li 90%", "motion": "stretches Li–O"}, {"frequency_cm-1": 594, "symmetry": "B2u", "relative_intensity": null, "raman_active": false, "kinetic_energy": "Li 64%, O 36%"}, {"frequency_cm-1": 594, "symmetry": "B1g", "relative_intensity": null, "raman_active": true, "kinetic_energy": "Li 92%", "motion": "stretches Li–O"}, {"frequency_cm-1": 603, "symmetry": "A1g", "relative_intensity": null, "raman_active": true, "kinetic_energy": "O 95%", "motion": "stretches Co–O and Li–O"}, {"frequency_cm-1": 655, "symmetry": "Eg", "relative_intensity": null, "raman_active": true, "kinetic_energy": "Li 91%", "motion": "stretches Li–O"}, {"frequency_cm-1": 672, "symmetry": "A2u (∥ c)", "relative_intensity": 0, "raman_active": false, "kinetic_energy": "Li 54%, O 44%"}, {"frequency_cm-1": 688, "symmetry": "B1g", "relative_intensity": null, "raman_active": true, "kinetic_energy": "Li 99%", "motion": "stretches Li–O"}, {"frequency_cm-1": 688, "symmetry": "Eu (⊥ c)", "relative_intensity": 11, "raman_active": false, "kinetic_energy": "Li 98%", "motion": "stretches Li–O"}, {"frequency_cm-1": 696, "symmetry": "B2u", "relative_intensity": null, "raman_active": false, "kinetic_energy": "Li 62%, O 38%", "motion": "stretches Li–O"}]}, "structure": {"origin_choice": 2, "cell": {"a": 6.503, "c": 4.622}, "sites": [["Li", "4d", 0.25, 0.25, 0.2055], ["Li", "8f", 0.5318, 0.4682, 0.25], ["Co", "2a", 0.75, 0.25, 0.75], ["O", "8g", 0.25, 0.0142, 0.4666]], "relaxed_in": "r²SCAN+U (U = 2.3 eV on Co)", "starting_structure": "a calculated one from the Materials Project"}, "ground_state": {"method": "r²SCAN+U", "program": "dft", "energy_above_hull_meV_per_atom": 0, "magnetic_order": "antiferromagnetic"}, "notes_on_the_results": {"notes": ["The second strongest line, at 506 cm⁻¹, is 89% as strong as the strongest, so a small error could make them change places.", "The Born charges, as means over directions and each element's atoms, are 0.97 for Li, 1.79 for Co and −1.90 for O. A line's dipole needn't follow from the mean Born charges, since their principal values run from −2.36 to −1.63 for O.", "The remaining notes are on the crystal's structure and ground state.", "The lowest calculated mixture of competing phases rests on the fitted energy of Co, with which that metal's compounds are usually off by 0.1 eV for each of its atoms, and seldom by over 0.3. Alloys and other metal-rich compounds of Co are left out in r²SCAN+U, and one of them might lower the mixture."]}, "run_times": {"this_property": ["r²SCAN+U finite-difference Γ-point phonons with their ground state (44 atoms, 3×3×3 k-mesh, spin-polarised): 6.3 min on 16 vCPUs (AMD EPYC).", "r²SCAN+U single point with Berry-phase polarisation, 18 runs (44 atoms, 3×3×3 k-mesh, spin-polarised): 8 to 36 s each on 16 vCPUs (AMD EPYC), summing to 6.8 min.", "HSE06 single point (44 atoms, 2×2×2 k-mesh, spin-polarised): 2.5 min on 16 vCPUs (AMD EPYC).", "HSE06 DFPT permittivity and Born charges with their ground state (44 atoms, 2×2×2 k-mesh, further k-points of its own for the field's response, spin-polarised): 3.1 min on 32 vCPUs (AMD EPYC).", "Together these used 5.8 vCPU-hours."]}}